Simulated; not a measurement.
{"formula": "Al(IO3)3", "space_group": "P6_3", "property": "dielectric response", "method": {"name": "r²SCAN perturbation theory, at 0 K", "program": "dft", "known_error": "In our tests against measurements, in r²SCAN, electronic permittivities of main-group and closed-shell compounds were typically 4% too high (65 crystals), and static ones under 20 were 4% off (85, mostly measured at room temperature)."}, "notes": ["The indices and the reflectance, at normal incidence, hold well below the gap and above the vibrations, and the polarisability is by Clausius and Mossotti's relation. A single permittivity is a mean over directions, and the single index and the reflectance follow from the mean electronic permittivity. The principal indices are listed lowest first, and the birefringence is their spread.", "Tensors have x along a and y in the plane of a and b, and a Born tensor is that of the atom at its site's listed position, with a row for each direction of the field. An element's sites are numbered in the structure's order.", "The listed frequencies are harmonic, at Γ and transverse, with each degenerate set given once. Stability away from Γ wasn't calculated.", "The static permittivity is for a cell that keeps its shape, so it leaves out any part from a piezoelectric strain.", "The values leave out spin–orbit coupling.", "The remaining notes are on the crystal's structure and ground state.", "The gap in r²SCAN is typically 20 to 30% too narrow, by our tests."], "values": {"static_permittivity": 7.7, "electronic_permittivity": 3.77, "ionic_permittivity": 3.93, "refractive_index": 1.94, "principal_refractive_indices": [1.881, 1.97, 1.97], "birefringence": 0.089, "reflectance_below_the_gap": 0.102, "electronic_polarisability_Å3_per_formula_unit": 21.2, "static_permittivity_tensor": [[8.28, 0, 0], [0, 8.28, 0], [0, 0, 6.53]], "electronic_permittivity_tensor": [[3.88, 0, 0], [0, 3.88, 0], [0, 0, 3.54]], "born_charges_e": [{"site": "Al", "mean": 3.6, "tensor": [[3.9, -0.79, 0], [0.79, 3.9, 0], [0, 0, 2.98]]}, {"site": "I", "mean": 3.85, "tensor": [[3.8, 0.1, 0.71], [-0.06, 4.16, 0.41], [0.54, 0.61, 3.6]]}, {"site": "O1", "mean": -1.53, "tensor": [[-1.78, 0.16, -1.09], [-0.08, -1.11, 0.56], [-0.49, 0.18, -1.7]]}, {"site": "O2", "mean": -1.82, "tensor": [[-1.4, -0.17, -0.21], [-0.11, -2.52, -1.18], [0.05, -0.71, -1.55]]}, {"site": "O3", "mean": -1.7, "tensor": [[-2.49, -0.05, 0.12], [-0.24, -1.26, -0.3], [0.41, -0.15, -1.35]]}], "infrared_active_frequencies_cm-1": [77, 85, 131, 134, 149, 184, 224, 233, 248, 275, 312, 323, 343, 374, 421, 425, 506, 507, 720, 739, 764, 808, 809, 833], "permittivity_that_each_adds": [0.07, 0.0, 0.02, 0.04, 0.06, 0.24, 0.11, 0.01, 0.62, 0.04, 0.21, 0.52, 0.28, 0.13, 0.0, 0.36, 0.26, 0.27, 0.39, 0.06, 0.16, 0.05, 0.02, 0.0], "other_optical_frequencies_cm-1": [81, 88, 98, 122, 132, 162, 177, 178, 223, 227, 247, 265, 300, 342, 355, 382, 412, 432, 516, 530, 699, 744, 748, 831, 835, 841], "highest_polar_longitudinal_frequency_cm-1": 843}, "structure": {"cell": {"a": 9.018, "c": 5.25}, "sites": [["Al", "2b", "1/3", "2/3", 0], ["I", "6c", 0.0226, 0.3355, 0.6416], ["O", "6c", 0.0423, 0.2161, 0.8982], ["O", "6c", 0.132, 0.5498, 0.7941], ["O", "6c", 0.1935, 0.7103, 0.2218]], "relaxed_in": "r²SCAN", "starting_structure": "a calculated one from the Materials Project"}, "ground_state": {"method": "r²SCAN", "program": "dft", "energy_above_hull_meV_per_atom": 0, "magnetic_order": "none"}, "notes_on_the_results": {"notes": ["Of the 3.93 that the ions add to the mean permittivity, 0.62 comes from the vibration at 248 cm⁻¹ (kinetic energy 89% O), 0.52 from that at 323 cm⁻¹ (81% O and 10% I) and 0.39 from that at 720 cm⁻¹ (91% O). The lowest vibration that adds 0.1 or more is at 184 cm⁻¹ (84% O and 15% I), and adds 0.24. The polar vibrations' mean frequency, weighted by what each adds and taken over inverse squares, is 306 cm⁻¹. That leaves out those under 134 cm⁻¹, which together add only 0.10.", "The lowest optical vibration's kinetic energy is 69% I and 30% O, and the highest one's 92% O.", "The remaining notes are on the crystal's structure and ground state.", "An estimate puts this formula's other structure higher. It rests on a stored DFT result in the DFT code's r²SCAN+rVV10, shifted by a fit to the scale of the DFT code's r²SCAN. Only the shift depends on a structure that a learned potential relaxed."]}, "run_times": {"this_property": ["r²SCAN DFPT Γ-point phonons, permittivity and Born charges with their ground state (26 atoms, 45 k-points, further k-points of its own for the field's response): 66 s on 16 vCPUs (AMD EPYC)."]}}